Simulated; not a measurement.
{"formula": "Rb3KZn2Sn2", "space_group": "Pm", "property": "spin–orbit splittings at the band edges", "method": {"name": "r²SCAN with spin–orbit coupling", "program": "dft", "known_error": "In our tests on 11 semiconductors with no atom heavier than tellurium, r²SCAN's split-off energies were typically 5% under the measured ones (in Carrier and Wei, arXiv:cond-mat/0403409), while its gaps are usually too narrow, and its spin splittings have had only one test against measurement (Sakano et al., arXiv:1205.3005)."}, "notes": ["The bands, and so the gap, were made self-consistent with spin–orbit coupling, with no atom moved.", "Coordinates of k are in the reciprocal axes of the conventional cell."], "structure": {"cell": {"a": 6.85, "b": 6.618, "c": 7.139, "beta": 107.69}, "sites": [["Rb", "1a", 0, 0, 0], ["Rb", "1a", 0.3434, 0, 0.6729], ["Rb", "1b", 0.0515, 0.5, 0.3518], ["K", "1b", 0.7143, 0.5, 0.6819], ["Zn", "2c", 0.5253, 0.2493, 0.181], ["Sn", "1a", 0.7619, 0, 0.4252], ["Sn", "1b", 0.2986, 0.5, 0.9299]], "relaxed_in": "r²SCAN", "starting_structure": "a calculated one from the Open Quantum Materials Database"}, "values": {"r²SCAN_gap_without_the_coupling_eV": 0.6, "r²SCAN_gap_with_the_coupling_eV": 0.6, "valence_top_at": "zone-boundary point k = (0.5, 0, −0.5)", "conduction_bottom_at": "near k = (0.03, 0, 0.03)", "valence_spin_splitting_meV": 0, "valence_spin_splitting_coefficient_α_eV_Å": "under 0.05", "conduction_spin_splitting_meV": 0}, "ground_state": {"method": "r²SCAN", "program": "dft", "energy_above_hull_meV_per_atom": 2, "magnetic_order": "none"}, "notes_on_the_results": {"notes": ["Without the coupling, neither edge is a threefold level that lies clear of the other bands, so no split-off energy is given.", "Spins at the valence edge: the band's two branches lie within 1 meV of each other. Near the zone-boundary point k = (0.5, 0, −0.5) they have no splitting that is linear in k, or one with a coefficient under 0.05 eV Å. The fit gives about 0.015, which is too small to be resolved here.", "Spins at the conduction edge: the band's two branches lie within 1 meV of each other. The edge lies 0.042 Å⁻¹ from Γ, where time reversal makes them meet, and 2.2 meV lower than the band there. That is more than the splitting, so the edge has been moved by something else, and no linear coefficient describes it. Close to Γ the band's branches part by 2αk, with α of 0.06 eV Å along [0 1 0], under 0.05 along [1 0 −1], and next to nothing at right angles to both, which doesn't count as the edge's.", "The remaining notes are on the crystal's structure and ground state.", "At its size, the gap in r²SCAN is typically 20 to 40% too narrow, by our tests, and can be under half the real one."]}, "run_times": {"this_property": ["r²SCAN+SOC single point with band energies (8 atoms, 48 k-points, with a search for the band edges over many further k-points): 96 s on 16 vCPUs (Intel Xeon)."]}}